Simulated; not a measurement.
{"series": "Loss of X from CdX as a radical, in the gas", "what_changes": "the ligand X", "about": "These values are gathered from the members' own records, and the series may have further members that aren't given here. A pair of members is compared in the methods that have both. The methods disagree on it if two put it in opposite orders, each by more than any stated margin, and it's otherwise too close to tell if one is within that margin. Signs are counted likewise. A percentage is null where the mean size is within the margin. Agreement between methods doesn't show that they're right.", "quantities": [{"quantity": "the reaction's enthalpy at 298 K, in kJ/mol", "methods_and_checks": ["Single points, in Gaussian bases, on PBE0-D3(BJ) structures, with shared vibrational and spin–orbit terms. CCSD(T) is in a triple-zeta basis, with MP2's correction to quadruple zeta. A member may never have been made. The check that follows covers only the members that are marked as within it. On 36 measured main-group bond enthalpies (nearly all to H, halogens or alkyls, and none of them to Ga or In), ωB97M-V is off by a mean of 10 kJ/mol (3.1%), and passes the marks that were set beforehand."], "members": [{"member": "CdH (X = H)", "note": "It's within the check.", "ωB97M-V": 84.9, "PBE0-D3(BJ)": 79.7, "r²SCAN-D4": 94.8, "ωB97M(2)": 77.3, "CCSD(T)": 67.2}, {"member": "CdMe (X = Me)", "note": "It's within the check.", "ωB97M-V": 51.3, "PBE0-D3(BJ)": 51.3, "r²SCAN-D4": 48.5, "ωB97M(2)": 47.7, "CCSD(T)": 36.1}, {"member": "CdEt (X = Et)", "note": "It's within the check.", "ωB97M-V": 28.5, "PBE0-D3(BJ)": 30.1, "r²SCAN-D4": 28.8, "ωB97M(2)": 27.6, "CCSD(T)": 20.3}, {"member": "CdF (X = F)", "note": "It's within the check.", "ωB97M-V": 256.0, "PBE0-D3(BJ)": 248.2, "r²SCAN-D4": 269.4, "ωB97M(2)": 247.5, "CCSD(T)": 232.6}, {"member": "CdCl (X = Cl)", "note": "It's within the check. ωB97M-V's reaction energy is 27 kJ/mol above CCSD(T)'s 175 (both electronic), so the main value is unsure.", "ωB97M-V": 199.2, "PBE0-D3(BJ)": 199.9, "r²SCAN-D4": 211.3, "ωB97M(2)": 188.7, "CCSD(T)": 172.2}, {"member": "CdBr (X = Br)", "note": "It's within the check.", "ωB97M-V": 147.1, "PBE0-D3(BJ)": 158.3, "r²SCAN-D4": 169.1, "ωB97M(2)": 148.5, "CCSD(T)": 133.0}, {"member": "CdI (X = I)", "note": "It's within the check.", "ωB97M-V": 94.7, "PBE0-D3(BJ)": 109.6, "r²SCAN-D4": 115.4, "ωB97M(2)": 99.2, "CCSD(T)": 83.8}, {"member": "Cd(NMe2) (X = NMe2, dimethylamido)", "note": "CCSD(T) is unsure for Cd(NMe2), whose T1 diagnostic is 0.040.", "ωB97M-V": 7.4, "PBE0-D3(BJ)": 16.2, "r²SCAN-D4": 23.3, "ωB97M(2)": 8.9, "CCSD(T)": 6.5}, {"member": "Cd(OH) (X = OH, hydroxo)", "ωB97M-V": 142.9, "PBE0-D3(BJ)": 138.4, "r²SCAN-D4": 152.5, "ωB97M(2)": 141.6, "CCSD(T)": 127.0}], "agreement": {"margin": 4.0, "all methods": {"on_each_member's_sign": {"agree": 9, "disagree": 0}, "on_each_pair's_order": {"agree": 36, "disagree": 0}}, "PBE0-D3(BJ) against ωB97M-V": {"on_each_member's_sign": {"agree": 9, "disagree": 0}, "on_each_pair's_order": {"agree": 36, "disagree": 0}, "mean_difference": 2.19, "mean_absolute_difference_as_percent_of_the_mean_size": 5.4, "mean_absolute_difference_in_changes_between_members_as_percent_of_their_mean_size": 9.6}, "r²SCAN-D4 against ωB97M-V": {"on_each_member's_sign": {"agree": 9, "disagree": 0}, "on_each_pair's_order": {"agree": 36, "disagree": 0}, "mean_difference": 11.2, "mean_absolute_difference_as_percent_of_the_mean_size": 10.5, "mean_absolute_difference_in_changes_between_members_as_percent_of_their_mean_size": 10.1}, "ωB97M(2) against ωB97M-V": {"on_each_member's_sign": {"agree": 9, "disagree": 0}, "on_each_pair's_order": {"agree": 36, "disagree": 0}, "mean_difference": -2.78, "mean_absolute_difference_as_percent_of_the_mean_size": 3.9, "mean_absolute_difference_in_changes_between_members_as_percent_of_their_mean_size": 6.3}, "CCSD(T) against ωB97M-V": {"on_each_member's_sign": {"agree": 9, "disagree": 0}, "on_each_pair's_order": {"agree": 36, "disagree": 0}, "mean_difference": -14.8, "mean_absolute_difference_as_percent_of_the_mean_size": 13.2, "mean_absolute_difference_in_changes_between_members_as_percent_of_their_mean_size": 9.4}}}, {"quantity": "the length of the bond that breaks, in Å", "methods_and_checks": ["Relaxed in PBE0-D3(BJ), in the DFT code. On 33 measured gas-phase bond lengths, PBE0-D3(BJ) is off by a mean of 0.009 Å (0.5%), and passes the marks that were set beforehand."], "members": [{"member": "CdH (X = H)", "PBE0-D3(BJ)": 1.769}, {"member": "CdMe (X = Me)", "PBE0-D3(BJ)": 2.229}, {"member": "CdEt (X = Et)", "PBE0-D3(BJ)": 2.295}, {"member": "CdF (X = F)", "PBE0-D3(BJ)": 1.993}, {"member": "CdCl (X = Cl)", "PBE0-D3(BJ)": 2.355}, {"member": "CdBr (X = Br)", "PBE0-D3(BJ)": 2.491}, {"member": "CdI (X = I)", "PBE0-D3(BJ)": 2.688}, {"member": "Cd(NMe2) (X = NMe2, dimethylamido)", "PBE0-D3(BJ)": 2.363}, {"member": "Cd(OH) (X = OH, hydroxo)", "PBE0-D3(BJ)": 2.042}]}]}